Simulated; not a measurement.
{"formula": "SI2O6", "space_group": "C2/c", "property": "Bader charges", "method": {"name": "r²SCAN+rVV10, with Bader's analysis of the density", "program": "our DFT code", "known_error": "In our tests on over 100 crystals, our DFT code's and VASP's mean charges of an element differed by 0.01 e in the median, and by about 0.3 e at most, in perchlorates, where our DFT code's match a calculation with all the electrons."}, "notes": ["Sites are numbered by element in the order of the structure's list, and are given only where an element's atoms differ by 0.05 e or more.", "A Bader charge is not an oxidation state: in a salt it's usually smaller, and in an alloy it also counts how the atoms share the space.", "Our own script averages the atoms' charges, and gives any maximum of the density on a bond between two like atoms of a non-metal or metalloid to those atoms.", "The values leave out spin–orbit coupling.", "The remaining notes are on the crystal's structure and ground state.", "The gap in r²SCAN+rVV10 is typically 20 to 30% too narrow, by our tests."], "structure": {"cell": {"a": 15.198, "b": 4.681, "c": 9.826, "beta": 125.14}, "sites": [["S", "4e", 0, 0.1852, 0.25], ["I", "8f", 0.1635, 0.2898, 0.7531], ["O", "8f", 0.0215, 0.3615, 0.1471], ["O", "8f", 0.0947, 0.0025, 0.3686], ["O", "8f", 0.2159, 0.4902, 0.1417]], "relaxed_in": "r²SCAN+rVV10", "starting_structure": "a calculated one from the Materials Project"}, "values": {"mean_charges_e": {"S": 4.03, "I": 1.69, "O": -1.23}, "charges_of_unlike_sites_e": {"O1": -1.35, "O2": -1.34, "O3": -1.01}, "mean_basin_volumes_Å3": {"S": 3.5, "I": 23.9, "O": 15.3}}, "ground_state": {"method": "r²SCAN+rVV10", "program": "our DFT code", "energy_above_hull_meV_per_atom": 0, "magnetic_order": "none"}, "run_times": {"this_property": ["Our DFT code, r²SCAN+rVV10 single point with Bader charges (18 atoms, 135 k-points): 15 s on 16 vCPUs (AMD EPYC)."]}}